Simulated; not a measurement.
{"formula": "Rb2La2USe6", "space_group": "C2/m", "property": "Bader charges", "method": {"name": "r²SCAN+rVV10, with Bader's analysis of the density", "program": "our DFT code", "known_error": "In our tests on over 100 crystals, our DFT code's and VASP's mean charges of an element differed by 0.01 e in the median, and by about 0.3 e at most, in perchlorates, where our DFT code's match a calculation with all the electrons."}, "notes": ["A Bader charge is not an oxidation state: in a salt it's usually smaller, and in an alloy it also counts how the atoms share the space.", "Our own script averages the atoms' charges, and gives any maximum of the density on a bond between two like atoms of a non-metal or metalloid to those atoms.", "The values leave out spin–orbit coupling.", "The remaining notes are on the crystal's structure and ground state.", "A partly filled 5f shell has several states in r²SCAN, and a calculation can end in one that is up to 0.1 eV per atom above the lowest, with another gap and another ranking of the magnetic orders.", "The ground state's moments on uranium are the spins alone, without the orbital moments that spin–orbit coupling brings. The real moments on uranium, and their order, may be quite different, or they may vanish.", "r²SCAN puts the filled 5f levels of uranium too high and the empty ones too low, so the real gap may be much wider than r²SCAN's.", "With spin–orbit coupling a gap in r²SCAN+rVV10 is usually too narrow, so it needn't be nearer the real one than the gap without.", "r²SCAN+rVV10 can choose the wrong magnetic order, or give one to a crystal that really has none."], "caution": "The crystal's structure or ground state is in some doubt; see the notes after the results.", "values": {"mean_charges_e": {"Rb": 0.81, "La": 1.85, "U": 2.01, "Se": -1.22}, "mean_basin_volumes_Å3": {"Rb": 29.9, "La": 22.4, "U": 21.1, "Se": 40.9}}, "structure": {"cell": {"a": 7.553, "b": 13, "c": 8.362, "beta": 107.84}, "sites": [["Rb", "4g", 0, 0.1706, 0], ["La", "4h", 0, 0.3338, 0.5], ["U", "2c", 0, 0, 0.5], ["Se", "4i", 0.2477, 0, 0.3031], ["Se", "8j", 0.2256, 0.1599, 0.6974]], "relaxed_in": "r²SCAN+rVV10", "starting_structure": "a calculated one from the Alexandria database"}, "ground_state": {"method": "r²SCAN+rVV10", "program": "our DFT code", "energy_above_hull_meV_per_atom": 35, "magnetic_order": "antiferromagnetic"}, "notes_on_the_results": {"notes": ["The basins leave out 5% of the cell, where the density is under 0.001 electrons per bohr³.", "The remaining notes are on the crystal's structure and ground state.", "In its magnetic order, a distortion strains the crystal by up to 0.2%, which is averaged out in the structure that is given.", "The ground state's band edges weren't searched for again with spin–orbit coupling, so its gap with that may be too wide."]}, "run_times": {"this_property": ["Our DFT code, r²SCAN+rVV10 single point with Bader charges (22 atoms, 60 k-points, spin-polarised): 4.1 min on 16 vCPUs (Intel Xeon)."]}}